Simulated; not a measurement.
{"step": "cyclo[CH(O)CHCHCHCHCH]* → C6H6* + O*", "abbreviations": {"C6H6": "benzene, C6H6"}, "face": "Ir(100)", "about": "Part of a network of reactions for the thermal atomic layer deposition of Ir on itself. The slab was cut from the crystal at rev-vdW-DF2's lattice (a = 3.859 Å), and is 7.7 Å thick, with its lowest 60% of atoms held. In rev-vdW-DF2 its surface energy is 22% above that of the lowest face that was tried, (111). In rev-vdW-DF2's tests of this slab with Cl, CO and an adatom, a finer k-mesh than the energies' moved an energy of adsorption by up to 0.009 eV (0.5%), a wider cell (where the site was the same) by 0.02 eV (0.9%), and more held layers by 0.06 eV (3.3%), where the percentages are of those energies' mean size. This face is as it was cut. A real clean Ir(100) takes on a denser, nearly hexagonal top layer, which many adsorbates undo, and which wasn't calculated.", "method": "Plane-wave PAW DFT in our DFT code. rev-vdW-DF2 made the structures and vibrations, from starts that learned potentials proposed, and r²SCAN+rVV10, optB88-vdW and RPBE are single points on those structures. optB88-vdW is close kin to rev-vdW-DF2, so their agreement shows little, and RPBE has no dispersion, so it binds large fragments too weakly. A star marks what is adsorbed. Each fragment is alone in its cell on a clean face, where a film that grows is crowded and rough. Energies are electronic, with no zero-point energy unless they say so. The slab is Ir80, with its lowest 48 atoms held, in a cell of 1.19 nm² by 25 Å, with a dipole correction. Its k-mesh is 2×2 shifted for structures and 3×3 shifted for energies, which are extrapolated from a Gaussian smearing of 0.2 eV. Each energy had a search for lower electronic states. rev-vdW-DF2's also tested for a magnet, and the other methods have spin only where it found one. Wavenumbers are with the slab held still, so by the reduced mass the stretch of a bond to one of its atoms is too low, by up to about half where that atom is much the lighter. Reactants and products are each at their lowest found, and apart, from runs that aren't among those timed here. Atoms count as bonded within 1.22 times the sum of their covalent radii plus 0.1 Å, and hollows of different stacking aren't told apart.", "search": "The learned potential PET-MAD began 18 scans and 40 guesses with the bonds half made, and refined the lowest, which it also tried at 24 other places. Another learned potential climbed from 32 copies of the lowest tops. DFT tried 3 of the lowest paths, and a lower one may exist. Moves between sites and conformers are taken to be faster than the step. One calculator jumped between all these structures, which is the likely cause of any warning on its trajectory's energy.", "known_errors": ["Against 15 barriers of small molecules on Ru, Rh, Ir and NiAl, derived from measurements (three are those of functionals that match molecular beams, one of them RPBE), the mean absolute error was 0.41 eV (46% of the mean size) in rev-vdW-DF2, 0.50 (55%) in r²SCAN+rVV10, 0.35 (39%) in optB88-vdW and 0.16 (18%) in RPBE. On average rev-vdW-DF2 put the 7 from the gas 0.56 eV (77%) too low, the 5 splittings on the surface 0.29 eV (31%) too low and the 3 recombinations 0.28 eV (22%) too high. In rev-vdW-DF2, 29 differences between them of over 0.2 eV (0.87 on average) were 58% off, and 86% had the right sign. So rev-vdW-DF2 missed our pass mark (0.2 eV and 25%, with differences under 50% off and 85% right in sign). RPBE met it. Trends between faces are barely tested. No measured case had a halogen, a precursor or a large ligand, or was on Mo or a silicide.", "A random 162 steps were searched again on PET-MAD alone, about three times as hard and from another seed. In rev-vdW-DF2 its top was over 0.1 eV lower (about 14% of a typical barrier) in 24, and that much higher in 11. Only 10 of the lower ones were converged saddles that lead to the products, and those were at most 0.5 eV lower.", "As a test of the program alone, VASP made r²SCAN+rVV10 single points on the same structures for 1099 steps of smaller fragments without spin. Its barriers differed from our DFT code's by a mean 0.004 eV (0.6% of their mean size), and by at most 0.03."], "outcome": "The top is a saddle that was converged on DFT's forces, with a negative curvature along its mode. DFT relaxations from its two sides gave the structures before and after it. Those could stop at 0.05 eV/Å, so either may be a shelf and no true minimum.", "top_above_the_reactants_eV": {"rev-vdW-DF2": 0.27, "r²SCAN+rVV10": 0.35, "optB88-vdW": 0.24, "RPBE": 0.26, "range": "0.11 eV, 39% of their mean size (0.11 eV without RPBE)"}, "reaction_energy_eV": {"rev-vdW-DF2": -1.15, "r²SCAN+rVV10": -1.18, "optB88-vdW": -1.18, "RPBE": -1.25, "range": "0.10 eV, 8% of their mean size (0.03 eV without RPBE)", "signs": "agree"}, "rates": {"about": "By transition-state theory, at kT/h over the highest in free energy of the top and the two sides, with no tunnelling, diffusion or count of equivalent paths. Where two fragments meet, a constant is per site, and is to be multiplied by both coverages. The adsorbate's atoms vibrate harmonically on a rigid slab, with imaginary modes and those under 50 cm⁻¹ raised to that, which understates the entropy of what is loosely bound.", "°C": [200, 300, 400], "forward": {"rev-vdW-DF2_zero_point_change_to_the_top_eV": -0.04, "rev-vdW-DF2_prefactor_over_the_top_at_300_°C_per_s": "8.5e+12", "log10_rate_constant_per_s": {"rev-vdW-DF2": [10.5, 10.9, 11.3], "r²SCAN+rVV10": [9.6, 10.3, 10.7], "optB88-vdW": [10.7, 11.2, 11.5], "RPBE": [10.5, 11.0, 11.3], "range": [1.1, 0.9, 0.8], "range_without_RPBE": [1.1, 0.9, 0.8]}}, "backward": {"rev-vdW-DF2_zero_point_change_to_the_top_eV": -0.03, "rev-vdW-DF2_prefactor_over_the_top_at_300_°C_per_s": "3.5e+12", "log10_rate_constant_per_s": {"rev-vdW-DF2": [-2.3, 0.3, 2.2], "r²SCAN+rVV10": [-3.4, -0.6, 1.4], "optB88-vdW": [-2.3, 0.3, 2.1], "RPBE": [-3.2, -0.5, 1.5], "range": [1.1, 0.9, 0.8], "range_without_RPBE": [1.1, 0.9, 0.8]}}}, "in_rev-vdW-DF2": {"apart": {"cyclo[CH(O)CHCHCHCHCH]*": "O to 2 Ir; C to 1 Ir (×4); C to 2 Ir", "C6H6*": "C to 1 Ir (×6)", "O*": "O to 2 Ir"}, "along_the_path": {"before": {"eV_against_the_top_on_the_structures_mesh": -0.27, "parting_O1–C2_Å": 1.49, "bonded": "O to 2 Ir; C to 1 Ir (×5)"}, "top": {"eV_against_the_top_on_the_structures_mesh": 0.0, "parting_O1–C2_Å": 1.92, "bonded": "O to 2 Ir; C to 1 Ir (×5)"}, "after": {"eV_against_the_top_on_the_structures_mesh": -1.48, "parting_O1–C2_Å": 2.94, "bonded": "O to 2 Ir; C to 1 Ir (×6)"}}, "at_the_top": {"bonds_to_the_slab_Å": {"O1–Ir(s)": [2.04, 2.05], "C4–Ir(s)": [2.11], "C6–Ir(s)": [2.3], "C8–Ir(s)": [2.45], "C10–Ir(s)": [2.25], "C12–Ir(s)": [2.11]}, "own_bonds_Å": {"C2–C4": 1.47, "C4–C6": 1.5, "C6–C8": 1.43, "C8–C10": 1.45, "C2–C12": 1.48, "C10–C12": 1.51}, "bader_charge_e": -0.69, "bader_charges_e": {"O1": -0.77, "C2": 0.15, "C4": -0.09, "C6": -0.09, "C8": -0.08, "C10": -0.09, "C12": -0.1}, "work_function_eV": {"clean": 5.81, "with_it": 4.74}, "d_band_centre_of_the_bonded_atoms_when_clean_eV": -2.02, "largest_move_of_a_slab_atom_Å": 0.11, "wavenumbers_cm-1": "367i 61 134 170 278 358 361 396 416 485 516 524 555 640 768 788 803 847 883 893 916 959 987 1060 1078 1088 1138 1231 1284 1319 1335 1351 1392 3002 3020 3027 3035 3059 3098", "structure_Å": "O1 0.00 0.00 1.53; C2 -0.01 1.70 2.41; H3 0.02 1.10 3.33; C4 -1.28 2.36 2.08; H5 -2.16 1.90 2.54; C6 -1.33 3.86 2.10; H7 -2.23 4.29 2.54; C8 -0.12 4.63 2.15; H9 -0.16 5.63 2.59; C10 1.16 3.96 2.06; H11 2.00 4.44 2.58; C12 1.22 2.46 2.07; H13 2.12 2.07 2.55; Ir(s) -1.41 -0.42 0.09; Ir(s) 1.40 -0.42 0.10; Ir(s) -1.43 2.29 -0.02; Ir(s) -1.41 5.00 0.10; Ir(s) 1.39 4.99 0.08; Ir(s) 1.41 2.30 -0.02"}}, "run_times": ["a search for a fragment's poses with the learned potential PET-MAD (93 atoms): 1,010 s on 16 vCPUs (Intel Xeon).", "a search for a step's saddles with the learned potential PET-MAD (93 atoms): 872 s on 16 vCPUs (Intel Xeon).", "rev-vdW-DF2 search for a saddle and its ends in our DFT code, with the learned potential PET-MAD choosing the steps (93 atoms): 1,138 s on 16 vCPUs (AMD EPYC).", "rev-vdW-DF2 relaxation of a slab in our DFT code (80 atoms): 58 s on 16 vCPUs (Intel Xeon).", "rev-vdW-DF2 single point on a slab in our DFT code, with a search for lower electronic states, 3 runs (80 to 93 atoms): 29 to 641 s each on 16 vCPUs (AMD EPYC, Intel Xeon).", "r²SCAN+rVV10 single point on a slab in our DFT code, with a search for lower electronic states, 2 runs (80 to 93 atoms): 193 to 272 s each on 16 vCPUs (AMD EPYC).", "optB88-vdW single point on a slab in our DFT code, with a search for lower electronic states, 2 runs (80 to 93 atoms): 49 to 193 s each on 16 vCPUs (AMD EPYC, Intel Xeon).", "RPBE single point on a slab in our DFT code, with a search for lower electronic states, 2 runs (80 to 93 atoms): 53 to 56 s each on 16 vCPUs (AMD EPYC).", "searches for saddles and their ends with a learned potential, and not DFT (93 atoms): 16 s on one shared H100.", "rev-vdW-DF2 force constants of an adsorbate by finite differences in our DFT code, 3 runs (93 atoms): 509 to 1,639 s each on 16 vCPUs (AMD EPYC, Intel Xeon)."]}